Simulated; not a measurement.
{"formula": "Y3Co", "space_group": "Pnma", "property": "a calculation that gave no result", "of": {"calculation": "magnetocrystalline anisotropy", "settings": {"functional": "r2SCAN", "self-consistent": false}}, "method": {"name": "magnetocrystalline anisotropy, for the crystal as relaxed in r²SCAN", "program": "dft"}, "notes": ["The remaining notes are on the crystal's structure and ground state.", "r²SCAN puts the magnetic metals Cr, Fe and Co too low in energy beside many of their compounds, so one that has been made can seem unstable, most of all where that element is among its competing phases.", "r²SCAN can give a metal moments that are too large, or that the real one lacks, and can choose the wrong order."], "caution": "The crystal's structure or ground state is in some doubt; see the notes after the results.", "structure": {"cell": {"a": 6.985, "b": 9.527, "c": 6.349}, "sites": [["Y", "4c", 0.0446, 0.25, 0.1392], ["Y", "8d", 0.1747, 0.0687, 0.6785], ["Co", "4c", 0.3882, 0.25, 0.957]], "relaxed_in": "r²SCAN", "starting_structure": "a calculated one from the Materials Project"}, "ground_state": {"method": "r²SCAN", "program": "dft", "energy_above_hull_meV_per_atom": 28, "magnetic_order": "antiferromagnetic"}, "notes_on_the_results": {"notes": ["The anisotropy is not settled, since its moments vanish in this functional.", "The remaining notes are on the crystal's structure and ground state.", "Another structure of this formula, one from the Materials Project in space group P2_12_12_1, lies 8 meV per atom below the crystal."]}, "run_times": {"this_calculation": ["r²SCAN single point with force-theorem magnetic anisotropy, stopped by an error, 3 runs (16 atoms, 96 k-points, spin-polarised): 4.0 to 8.1 min each on 16 vCPUs (AMD EPYC), summing to 18 min."]}}